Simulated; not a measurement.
{"formula": "ScNi2Sb", "space_group": "P6_3/mmc", "property": "Mössbauer parameters", "of": {"nucleus": "121Sb"}, "method": {"name": "r²SCAN", "program": "dft", "known_error": "In our tests its isomer shifts missed 16 measured ones by 0.5 mm/s on average, and its quadrupole couplings missed 83 measured ones of various elements, three of them Sb's, by 10% in the median."}, "notes": ["The parameters are for atoms at rest. Velocities are for the γ ray of 37.13 keV. The coupling is eQVzz, for the ground level's tabulated quadrupole moment Q of −543 mb (Stone, IAEA, INDC(NDS)-0833, 2021).", "The isomer shift is against InSb, from the density at the nucleus by a straight line that is fitted to the measured shifts of 16 sites. In our tests that line put InSb itself at +0.47 mm/s, and not at zero. How well it ranks similar crystals hasn't been tested.", "Spin–orbit coupling is left out, which can move the gradients at and beside Sb. In our tests it moved some heavy elements' by next to nothing, and Bi's in Bi₂Se₃ by over half."], "structure": {"cell": {"a": 4.195, "c": 8.229}, "sites": [["Sc", "2c", "1/3", "2/3", 0.25], ["Ni", "4f", "1/3", "2/3", 0.591], ["Sb", "2a", 0, 0, 0]], "relaxed_in": "r²SCAN", "starting_structure": "a calculated one from the Alexandria database"}, "values": {"sites": {"Sb": {"isomer_shift_mm_per_s": 2.83, "quadrupole_coupling_mm_per_s": -5.34, "Vzz_1e21_V_per_m2": 12.2, "asymmetry": 0, "Vzz_axis": "along c"}}}, "ground_state": {"method": "r²SCAN", "program": "dft", "energy_above_hull_meV_per_atom": 140, "magnetic_order": "none"}, "notes_on_the_results": {"notes": ["By Löwdin's projections, Sb's valence shell holds 1.55 s and 3.87 p electrons, of which the p orbital along the axis of Vzz holds 1.24 electrons, and the two across it 1.31 each on average. These counts move charge from anions to cations, so they compare only between sites with like neighbours, and to about 0.03 electron. In our tests an imbalance of under 0.2 electron followed the gradient poorly. In a few test crystals an s electron was worth about −19 mm/s of shift, and a p electron +1."]}, "run_times": {"this_property": ["r²SCAN single point with electric field gradients (8 atoms, 4,000 k-points): 13 s on 16 vCPUs (AMD EPYC).", "r²SCAN single point with electric field gradients (8 atoms, 1,800 k-points): 48 s on 4 vCPUs (Intel Xeon).", "r²SCAN single point (8 atoms, 864 k-points): 35 s on 4 vCPUs (Intel Xeon).", "Together these used 9.0 vCPU-minutes."]}}